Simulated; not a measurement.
{"formula": "GaAl3Sb4", "space_group": "P-43m", "property": "large polarons", "method": {"name": "r²SCAN+rVV10, by Fröhlich's model and Feynman's solution of it, from the band masses, the Born charges and the vibrations at Γ, with the response to a field in r²SCAN", "program": "dft", "known_error": "In our tests on six simple semiconductors and halides, the electrons' coupling lay within 20% of the value that follows from measurements in five (listed by Devreese, arXiv:cond-mat/0004497) and was half of it in CuCl (whose measured phonon we took from memory), and holes, edges of d or f bands and compounds of Pb, Bi or Po weren't tested."}, "notes": ["Spin–orbit coupling is left out. Where the edge is made of the p, d or f levels of Sb, it can change a mass severalfold, and the other values change with the mass.", "Masses are in electron masses, at the polar phonons' energy from each band edge, and α is the Fröhlich coupling. The model leaves out short-range forces, which can trap a carrier whatever its α.", "The remaining notes are on the crystal's structure and ground state.", "Without spin–orbit coupling, a narrow gap in r²SCAN+rVV10 of a compound of Sb, Te, Hg or Tl can be too wide as well as too narrow.", "With spin–orbit coupling a gap in r²SCAN+rVV10 is usually too narrow, so it needn't be nearer the real one than the gap without."], "caution": "Some of these results are doubtful; see the notes after them.", "values": {"electron_frohlich_coupling": 0.064, "electron_polaron_binding_meV": 2.3, "electron_polaron_mass_m_e": 0.13, "hole_frohlich_coupling": 0.112, "hole_polaron_binding_meV": 4.1, "hole_polaron_mass_m_e": 0.38, "mean_longitudinal_polar_phonon_meV": 36}, "structure": {"cell": {"a": 6.146}, "sites": [["Ga", "1a", 0, 0, 0], ["Al", "3c", 0, 0.5, 0.5], ["Sb", "4e", 0.2494, 0.2494, 0.2494]], "relaxed_in": "r²SCAN+rVV10", "starting_structure": "an ordered model of a disordered alloy, made by putting other elements into a structure from the Materials Project or the Crystallography Open Database and relaxing it with the learned potential PET-OMat"}, "ground_state": {"method": "r²SCAN+rVV10", "program": "dft", "energy_above_hull_meV_per_atom": 2, "magnetic_order": "none"}, "notes_on_the_results": {"notes": ["ε∞ is 11.19 and ε₀ is 12.5, and 1/ε∞ − 1/ε₀, as a mean over directions, is 0.00917. The longitudinal polar modes that screen most lie between 26 and 42 meV.", "Electrons, at R: the conductivity mass is 0.13, and α uses ⟨√m⟩² = 0.13. Summed over the polar modes, α is 0.06, and with a mean phonon of 36 meV the length √(ħ/2mω) is 28.8 Å. The polaron is bound by 2.3 meV, and its mass is 0.13.", "Holes, at Γ: the conductivity mass is 0.37, and α uses ⟨√m⟩² = 0.39, over 3 bands. Summed over the polar modes, α is 0.11, and with a mean phonon of 36 meV the length √(ħ/2mω) is 16.5 Å. The polaron is bound by 4.1 meV, and its mass is 0.38. With the band's anisotropy, the coupling is taken to add to the polaron's mass as α = 0.13 would in a round band. By direction and band, the masses run from about 0.067 to 2.0 or more, so one mass stands for them only roughly.", "With so narrow a calculated gap, ε∞ and a light band's mass can be far off, and the polarons' values with them."]}, "run_times": {"this_property": ["r²SCAN+rVV10 finite-difference Γ-point phonons with their ground state (8 atoms, 5×5×5 k-mesh): 16 s on 16 vCPUs (AMD EPYC).", "r²SCAN DFPT permittivity and Born charges with their ground state (8 atoms, 5×5×5 k-mesh, 7×7×7 k-mesh for the density and further k-points of its own for the field's response): 25 s on 16 vCPUs (AMD EPYC).", "r²SCAN+rVV10 single point with band energies, 2 runs (8 atoms, 5×5×5 k-mesh, bands at 49 k-points): 12 to 15 s each on 4 vCPUs (AMD EPYC).", "Together these used 13 vCPU-minutes."]}}